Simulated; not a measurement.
{"property": "capture of carriers at a defect's level", "host": "SiGe, ordered as zinc blende (the real alloy is random)", "formula": "SiGe", "space_group": "F-43m", "defect": "P on a site of Si next to a vacancy of Si", "symbol": "P_Si–v_Si", "level": "(-2/-3)", "series": ["Capture at the levels of P_Si–v_Si in SiGe, ordered as zinc blende (the real alloy is random)", "Capture at the (-2/-3) level of P_Si in SiGe, ordered as zinc blende (the real alloy is random), alone and with a neighbouring defect", "Capture at the (-2/-3) level of v_Si in SiGe, ordered as zinc blende (the real alloy is random), alone and with a neighbouring defect"], "method": "Every value is calculated by DFT, and not measured, in our plane-wave PAW DFT code. Each is under its method's name: the screened hybrid HSE06; DD-r²SCAN, which is r²SCAN with a share of 1/ε∞ = 0.081 of unscreened exact exchange; the middle-range hybrid HISS; or plain r²SCAN, whose gap is too narrow. The cell has 216 sites, on r²SCAN's lattice, with a shifted 2×2×2 k-mesh and smooth cutoffs centred on 360 eV (HSE06 and HISS) and 390 eV (DD-r²SCAN and r²SCAN). The defect's runs and the band edges take large frozen cores for Ge. Each charge's start came from a search of many sites, shapes and spins in r²SCAN and HSE06, on an earlier build. HSE06 relaxed those starts. To find two states that a downhill path joins, one charge's structure is then given the other charge and relaxed. Each method relaxed both states at those spins, and followed each along the line through the minima, with closed shells kept unpolarised. Lower electronic states were searched for at both minima's structures, and not at the other points. The points take a looser SCF tolerance than the default, which moved a test's energy by under 0.2 meV. Where the carrier leaves its orbital on the defect, the difference of the two curves is extended as a straight line. Levels have Kumagai and Oba's correction (Phys. Rev. B 89, 195205), and count from that method's own band edges. Cross-sections follow Alkauskas, Yan and Van de Walle (Phys. Rev. B 90, 075202), on each method's anharmonic curves. All take HSE06's electron–phonon coupling with the bands within 26 meV of the edge, uncorrected for the cell's charge, and a point charge's Sommerfeld factor at HSE06's harmonic mean mass. That analysis is by our own code. There is no spin–orbit coupling, dispersion term, vibrational entropy or narrowing of the gap by vibrations.", "lab_check": {"result": "This kind missed most of the marks that were set before it was compared with measurements. Only its levels passed. The figures are HSE06's, mostly for Si, Ge and GaN, and no gate oxide or silicon nitride was checked.", "levels": "Passed in HSE06 and DD-r²SCAN, and missed in the other two. 55 of 57 were found, and missed by 0.13 eV on average (10% of the gap), and by up to 0.67. DD-r²SCAN's missed by 0.13, HISS's by 0.18 and r²SCAN's by 0.28. Differences within a host missed by 0.14 eV, which is 90% of their mean size, though those over 0.2 eV had the right sign in 93% of pairs. The only three in oxides (Ga₂O₃ and ZnO) were all about 0.4 eV too shallow (34 to 71% of their depth). HSE06's gaps of GaN and AlN are 8% too narrow, and the other hybrids' 5 to 16% too wide. Oxides' gaps may be further off.", "relaxation_energies": "Missed. 20 were too large by 0.17 eV on average (53% of the measured mean), as an offset and not a factor, and the other hybrids' were larger still. In GaN about 0.07 eV of that comes from how the measured ones are defined. Changes within a host were good to 28%, and those over 0.1 eV had the right sign in 96% of pairs. Ten phonon energies were 37% too low, largely as they leave out the ions beyond the cell.", "light": "Missed. All 16 energies were too low, by 0.45 eV on average (17%; DD-r²SCAN's missed by 12% and HISS's by 11%) and by up to 1.3 in ZnO, though changes over 0.2 eV within a host all had the right sign. Ten widths in GaN were within 11% on average, but their order was unreliable.", "cross_sections": "Missed badly. 30 of 44 got a value. The 16 that release under three times their relaxation energy were off by a median factor of 10, and by up to 10⁵. The other 14 were off by a median factor of about 6,000, and by up to 10¹⁰ or more, nearly all too low, as were all 7 at attractive centres.", "barriers": "Missed. The cross-sections' own had a value for only 11, which missed by 0.02 eV on average, or as much as their size. Of the 16 classical barriers on the curves, 8 were under 0.1 eV, and the rest were 0.12 to 2.3 eV. So a high barrier or a small cross-section here doesn't show that the real capture is slow."}, "known_error": "A random sample, of 69 levels of 25 defects, was repeated in HSE06 in a cell about twice as large, at one k-point. In gaps over 2 eV the levels moved by 0.3% of the gap on average, the relaxation energies by 1.5% of their mean and the barriers by 5% of theirs. In narrower gaps those were 1.3%, 7% and 27%, the last mostly in a few cases. Cross-sections typically moved under twofold, but at worst by over 10⁵ (in Ge). By the later, fuller set of those repeats, about one in nine distances between the minima, and one in seven Huang–Rhys factors, moved by 10% or more. Searching 26 crossings in all coordinates changed their barriers by about 20% of their mean, and lowered 5 by over 0.1 eV. In a small cell, VASP's HSE06 repeated 172 sums of the two relaxation energies to 0.3% of their mean in the wider gaps, and to 0.5% in the narrower. In one more it ended in another electronic state, and was 55% higher. A barrier that rests on an extended curve is rough. Searching 61 defects again, with three times the random moves, found a lower state at 7 of their 183 stable charges (4%).", "definitions": "Q is the mass-weighted distance along the straight line from the higher charge's minimum (x = 0) to the lower's (x = 1). A charge's relaxation energy is its energy at the other's structure above its own minimum. Its phonon energy is from the cell's curvature along Q about that minimum, and its Huang–Rhys factor counts the phonons in its relaxation. A barrier on the curves is the least classical energy at which the two states meet, with the carrier at its band's edge. Tunnelling or a crossing off the line can make a real activation energy far lower, and a repulsive centre's field adds to it. Marcus's is (released − λ)²/4λ, for the mean relaxation energy λ, where the two are within twofold. A capture is inverted if it releases more than the final charge's relaxation energy. Light's energies are vertical ones, between the level and that band's edge. They're given where they lie in the gap and both charges keep the carrier on the defect, and don't show that it glows. A width is at half height, for a Gaussian. It takes one vibration along the line for all those in the cell, and so is narrower than they would give wherever soft and stiff ones both take part. A cross-section is for direct capture by many phonons alone, into one final structure, and is the coefficient over √(3kT/m), with the density-of-states mass. It leaves out capture through excited or hydrogen-like states, other vibrations, Auger capture and light, so a real one can be far larger. The carrier is taken to be in its band, though many oxides trap holes by themselves. A host's atom between the sites, with an empty site beside it, has sometimes just swung aside by about 1 Å, with its bonds whole. A small v is a vacancy.", "notes_with_values_in_HSE06_unless_they_name_another_method": ["Some of these results are doubtful; see the notes after them."], "band_gap_eV": {"HSE06": 1.09, "DD-r²SCAN": 1.1, "HISS": 1.35, "r²SCAN": 0.77}, "level_above_valence_band_eV": {"HSE06": 1.04, "DD-r²SCAN": 1.06, "HISS": 1.31, "r²SCAN": 0.87}, "distance_between_the_minima_u½Å": {"HSE06": 2.61, "DD-r²SCAN": 2.53, "HISS": 2.52, "r²SCAN": 2.28}, "longest_move_of_an_atom_Å": {"HSE06": 0.12, "DD-r²SCAN": 0.12, "HISS": 0.12, "r²SCAN": 0.12}, "states": [{"charge": -2, "net_spin_μB": 1, "structure_in_HSE06": "One P lies on a 4-fold site of Si, with 4 Ge at 2.39 to 2.53 Å. A 4-fold site of Si is empty, 3.89 Å from the P.", "relaxation_energy_eV": {"HSE06": 0.12, "DD-r²SCAN": 0.12, "HISS": 0.15, "r²SCAN": 0.08}, "phonon_energy_meV": {"HSE06": 13, "DD-r²SCAN": 13, "HISS": 14, "r²SCAN": 12}, "Huang_Rhys_factor": {"HSE06": 9.5, "DD-r²SCAN": 9.3, "HISS": 10.0, "r²SCAN": 6.7}}, {"charge": -3, "net_spin_μB": 0, "structure_in_HSE06": "One P lies on a 4-fold site of Si, with 4 Ge at 2.39 to 2.59 Å. A 4-fold site of Si is empty, 3.86 Å from the P.", "relaxation_energy_eV": {"HSE06": 0.14, "DD-r²SCAN": 0.13, "HISS": 0.15, "r²SCAN": 0.1}, "phonon_energy_meV": {"HSE06": 13, "DD-r²SCAN": 13, "HISS": 14, "r²SCAN": 13}, "Huang_Rhys_factor": {"HSE06": 10.0, "DD-r²SCAN": 9.9, "HISS": 11.0, "r²SCAN": 7.9}}], "electron_capture": {"reaction": "P_Si–v_Si(-2) + e⁻ → P_Si–v_Si(-3)", "centre": "repulsive", "energy_released_eV": {"HSE06": 0.05, "DD-r²SCAN": 0.04, "HISS": 0.04, "r²SCAN": -0.1}, "barrier_rests_on_an_extended_curve_in": "r²SCAN", "barrier_on_the_curves_eV": {"HSE06": 0.01, "DD-r²SCAN": 0.02, "HISS": 0.02, "r²SCAN": 0.1}, "Marcus's_barrier_eV": {"HSE06": 0.01, "DD-r²SCAN": 0.01, "HISS": 0.02, "r²SCAN": 0.1}, "absorbed_light_that_frees_the_carrier_eV": {"HSE06": 0.17, "DD-r²SCAN": 0.16, "HISS": 0.19}, "doubts_on_the_cross_section": "The coupling is that of one of several orbitals of nearly the same energy, so the carrier's own may differ.", "direct_multiphonon_cross_section_at_300_K_cm²": {"HSE06": 7.1e-19, "DD-r²SCAN": 6e-19, "HISS": 4.8e-19}, "its_range_among_the_hybrids_in_decades": 0.2, "in_HSE06": {"coupling_eV_per_u½Å": 0.0036, "coupling_taken_at": "P_Si–v_Si(-3)", "Sommerfeld_factor_at_300_K": 0.0029, "coefficient_at_300_K_cm³_per_s": 1.5e-11, "cross_section_cm²": {"150 K": 1.1e-19, "450 K": 1.5e-18}, "its_activation_energy_near_300_K_eV": 0.05}}, "hole_capture": {"reaction": "P_Si–v_Si(-3) + h⁺ → P_Si–v_Si(-2)", "centre": "attractive", "energy_released_eV": {"HSE06": 1.04, "DD-r²SCAN": 1.06, "HISS": 1.31, "r²SCAN": 0.87}, "barrier_rests_on_an_extended_curve_in": "HSE06, DD-r²SCAN, HISS and r²SCAN", "barrier_on_the_curves_eV": {"HSE06": "over 2.5", "DD-r²SCAN": "over 2.5", "HISS": "over 2.5", "r²SCAN": "over 2.5"}, "Marcus's_barrier_eV": {"HSE06": 1.63, "DD-r²SCAN": 1.73, "HISS": 2.24, "r²SCAN": 1.65}, "emitted_light_eV": {"HSE06": 0.92, "DD-r²SCAN": 0.94, "HISS": 1.16}, "its_width_at_0_K_eV": {"HSE06": 0.08, "DD-r²SCAN": 0.08, "HISS": 0.1}, "doubts_on_the_cross_section": "In HSE06 the capture releases over three times its relaxation energy, where one vibration gives far too little, and other routes usually take over. An attractive centre often captures much faster through its hydrogen-like states.", "direct_multiphonon_cross_section_at_300_K_cm²": {"HSE06": "under 1e-24", "DD-r²SCAN": "under 1e-24", "HISS": "under 1e-24", "r²SCAN": "under 1e-24"}, "in_HSE06": {"coupling_eV_per_u½Å": 0.016, "coupling_taken_at": "P_Si–v_Si(-2)", "Sommerfeld_factor_at_300_K": 16.0}}, "agreement_between_methods": {"the_level_lies": {"in the gap's upper half": "HSE06, DD-r²SCAN and HISS", "outside the gap": "r²SCAN"}, "the_lower_barrier_on_the_curves_is": {"the electron's": "HSE06, DD-r²SCAN, HISS and r²SCAN"}, "the_electron's_capture_is": {"not inverted": "HSE06, DD-r²SCAN, HISS and r²SCAN"}, "the_hole's_capture_is": {"inverted": "HSE06, DD-r²SCAN, HISS and r²SCAN"}, "range_of_λ_among_the_hybrids_as_percent_of_its_mean": 18}, "atoms_in_HSE06": {"orbital_that_takes_the_carrier": "By Löwdin's projections at x = 0.5 and one k-point, which can make like atoms differ, it has 21% on Ge4 (mostly p), 20% on Ge2 (mostly p), 5% on Si1 (mostly p) and 5% on Si2 (mostly p), and 16% on the half of the atoms that is furthest from the defect.", "bonds_and_near_distances_that_change_most_Å_from_-2_to_-3": ["Ge4–Ge1 3.273 → 3.121", "Ge2–Ge1 3.270 → 3.121", "Ge3–Ge1 3.223 → 3.078", "P1–Ge1 2.530 → 2.586", "Si1–Ge2 2.477 → 2.439", "Ge4–Si2 2.475 → 2.439", "Si2–Ge9 2.435 → 2.403", "Si1–Ge8 2.435 → 2.403", "Si3–Ge1 2.480 → 2.504"], "shortest_distances_between_a_vacancy's_neighbours_Å": ["Ge–Ge 3.22 → 3.08 (3.92 in the perfect crystal)", "Ge–Ge 3.27 → 3.12 (3.92 in the perfect crystal)", "Ge–Ge 3.27 → 3.12 (3.92 in the perfect crystal)", "Ge–Ge 3.20 → 3.28 (3.92 in the perfect crystal)", "Ge–Ge 3.37 → 3.30 (3.92 in the perfect crystal)", "Ge–Ge 3.38 → 3.30 (3.92 in the perfect crystal)"], "columns": "atom | place at x = 0, in Å from the defect's middle | move to x = 1, in Å | moments at x = 0 and 1, in μB", "nearest_atoms": ["P1 | -0.03 -1.38 -1.38 | 0.01 0.03 0.03 | 0.00 0.00", "Ge1 | -1.07 0.26 0.25 | 0.04 0.08 0.08 | 0.02 0.00", "Ge2 | 1.29 0.26 2.52 | -0.11 -0.04 0.03 | 0.18 0.00", "Ge3 | -1.20 2.53 2.53 | 0.00 -0.03 -0.02 | 0.02 0.00", "Ge4 | 1.29 2.52 0.25 | -0.12 0.02 -0.03 | 0.19 0.00", "Ge5 | -1.33 -2.79 -2.79 | 0.02 0.02 0.02 | 0.00 0.00", "Ge6 | 1.41 -0.03 -2.75 | 0.01 0.01 0.01 | 0.00 0.00", "Ge7 | 1.41 -2.75 -0.03 | 0.01 0.01 0.01 | 0.00 0.00", "Si1 | 0.06 -1.27 4.03 | 0.03 -0.06 0.06 | 0.06 0.00", "Si2 | 0.06 4.03 -1.27 | 0.04 0.05 -0.06 | 0.06 0.00", "Si3 | -2.69 1.31 -1.31 | 0.03 0.01 0.02 | 0.01 0.00", "Ge8 | 1.39 -2.72 5.47 | 0.00 -0.04 0.04 | 0.03 0.00", "Ge9 | 1.39 5.47 -2.72 | 0.00 0.04 -0.04 | 0.03 0.00"]}, "curves_in_HSE06": {"columns": "x | Q in u½Å | the cell's energy in eV above its own minimum, of P_Si–v_Si(-2) | of P_Si–v_Si(-3). Brackets mark a point that the curve leaves out, as one charge's electrons are changing their state there or before it, and a dash one that wasn't obtained.", "points": ["-4.52 | -11.78 | 2.545 | –", "-3.24 | -8.44 | 1.380 | (2.029)", "-2.12 | -5.52 | 0.600 | (1.204)", "-1.05 | -2.73 | 0.146 | 0.550", "0.00 | 0.00 | 0.000 | 0.136", "0.25 | 0.65 | 0.008 | 0.077", "0.50 | 1.30 | 0.031 | 0.034", "0.75 | 1.95 | 0.069 | 0.009", "1.00 | 2.61 | 0.120 | 0.000", "2.01 | 5.23 | (0.318) | 0.145", "3.04 | 7.91 | – | 0.612", "4.04 | 10.54 | – | 1.416", "5.06 | 13.18 | – | 2.620"]}, "host_crystal": {"primitive_cell_Å": ["2.7734 -2.7734 0.0000", "-2.7734 0.0000 -2.7734", "2.7734 2.7734 0.0000"], "supercell_matrix": [[3, 6, 3], [3, 0, 3], [3, 0, -3]], "nearest_image_Å": 16.6, "means_over_directions_in_HSE06": {"optical_permittivity": 12.37, "static_permittivity": 12.4}, "masses_of_one_band_and_valley_in_HSE06": {"electron": {"density_of_states": 0.33, "harmonic_mean": 0.26}, "hole": {"density_of_states": 0.46, "harmonic_mean": 0.16}}}, "notes_on_the_results": {"notes_with_values_in_HSE06_unless_they_name_another_method": ["The search for starts, in HSE06 or r²SCAN, met a state a little under its own lowest P_Si–v_Si(-2), at this charge or another, in which the host had rearranged further or another defect had formed. That state wasn't taken as a start.", "The search for starts, in HSE06 or r²SCAN, met a state well under its own lowest P_Si–v_Si(-3), at this charge or another, in which the host had rearranged further or another defect had formed. That state wasn't taken as a start.", "In r²SCAN the level lies outside the gap, so one of the two charges would give up its carrier to a band."]}, "run_times": ["HSE06 relaxation and search for lower electronic states in our DFT code, 3 runs (215 atoms): 34 to 56 s each on one H100.", "HSE06 in our DFT code: both charges' relaxations, the points of both curves, and the searches for lower electronic states (215 atoms): 368 s on one H100.", "HSE06 relaxation of the perfect supercell, and band edges in the primitive cell, in our DFT code (216 atoms): 20 s on one H200.", "HSE06 electron–phonon couplings with the band edges in our DFT code (215 atoms): 290 s on one H100.", "DD-r²SCAN in our DFT code: both charges' relaxations, the points of both curves, and the searches for lower electronic states (215 atoms): 480 s on one H100.", "DD-r²SCAN relaxation of the perfect supercell, and band edges in the primitive cell, in our DFT code (216 atoms): 28 s on one H200.", "HISS in our DFT code: both charges' relaxations, the points of both curves, and the searches for lower electronic states (215 atoms): 484 s on one H100.", "HISS relaxation of the perfect supercell, and band edges in the primitive cell, in our DFT code (216 atoms): 24 s on one H200.", "r²SCAN in our DFT code: both charges' relaxations, the points of both curves, and the searches for lower electronic states (215 atoms): 3,174 s on 32 vCPUs (AMD EPYC 9755).", "r²SCAN relaxation of the perfect supercell, and band edges in the primitive cell, in our DFT code (216 atoms): 45 s on 32 vCPUs (AMD EPYC)."]}